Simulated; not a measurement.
{"material": "amorphous SiO₂/largely crystalline HfO₂ with an oxide layer of Ga", "family": "dipole layers between amorphous silica and largely crystalline hafnia", "design": {"dopant": "Ga", "codopant": null, "share": 50}, "added_cations_1e14_per_cm2": {"Ga": 7.26}, "method": "Learned potentials made this structure. NEP89 quenched the two films, and PET-MAD relaxed them, and then, with every mass set to 25 u, melted the middle of the stack at 5000 K, held it at 3200 K for 4.5 ps, cooled it to 1400 K in 9 ps and then to 100 K, and relaxed it. r²SCAN at 500 eV (PAW, Γ point, dipole correction) then relaxed it for up to 12 steps, towards 0.12 eV/Å. Atoms tagged 0 stayed where the potentials put them, and those tagged 2 moved as one body. The undoped stacks' and crystalline oxides' values were calculated beforehand in the DFT code, with the same PAW files. A threshold shift is the vacuum step of a blank, which is the same stack with a layer of HfO₂, less this stack's.", "check_against_measurements": "This method missed its check: for six elements, differences between mean shifts were 0.32 V off, where 0.25 was allowed and predicting no change gives 0.44. That supports a large change's direction, and not its size. The other quantities are unchecked. No measured shift was compared for Ga.", "limits": "There is no silicon channel, gate metal or fixed charge, and the layer was put at the interface by hand. The potentials have no explicit long-range electrostatics. PET-MAD's energies favour large dipoles more than r²SCAN's do, so it probably exaggerates differences between layers. The slab's free faces can set its gap. The melt's height is fixed by an assumed volume for each oxide, which the added thickness mostly repeats.", "note": "This is one small glass. Its step scatters from glass to glass by 0.6 to 1.2 V, depending on the layer, so only the mean of many is a prediction. A state's shares are as the DFT code divides it among the atoms, and another division would give other shares.", "zero_of_the_shifts": "The blank only adds HfO₂ to HfO₂, which should shift nothing, yet its vacuum step lies 0.26 ± 0.05 V from that of the stack with no layer, for an unknown cause. So the zero of these shifts is unsure by about that much, and those from the blank were mostly more negative than the measured ones.", "threshold_shift_of_all_cells_V": {"mean": 0.137, "standard_error": 0.067, "cells": 128, "mean_from_the_stack_with_no_layer": 0.402}, "r2SCAN": {"vacuum_step_hafnia_less_silica_eV": -2.549, "slab_gap_eV": 2.705, "highest_filled_state_shares": {"Si": 0.07, "O": 0.93, "Hf": 0.0, "Ga": 0.0}, "lowest_empty_state_shares": {"Si": 0.0, "O": 0.42, "Hf": 0.52, "Ga": 0.05}, "threshold_shift_V": 1.928, "largest_force_left_eV_per_angstrom": 0.103, "dopants": {"Ga": {"effective_coordination_number": 4.02, "oxygen_bond_angstrom": 1.856, "share_of_its_oxygens_on_Si": 0.46, "share_of_its_oxygens_on_Hf": 0.62}}, "Si_O_Si_bridges": 40, "oxygens_on_one_Si": 15, "O_O_bonds": 0}, "structure_from_the_learned_potentials": {"cell_angstrom": [10.5, 10.5, 29.0], "elements": "Si O O Si Si O O O O Si O O O Si O Si O Si O O O O Si O Si Si Si Si O O Si O O O Si Si Si Si O O O O Si O O O Si O O O O O O O O Si O O O O O O O O O Si O Si O Si O Si O O O Hf O O Hf O Hf Hf Hf O O Hf Hf O Hf O O O Hf O Hf O O O O O Hf Hf O O Hf O Hf O O O O O O Hf Hf O O Hf O O O O O Hf O Hf O O O Hf O Hf O O O Hf Hf O O Hf O O O O O Ga O O O O Ga Ga O Ga O O O Ga O O Ga O Ga Ga", "tags": "01111010111010101101110001110011001101001000010100111111110111100010000121221121212121122221121111212221221111211112212212112222221221121211212111111111111111111111", "positions_angstrom": [[6.169, 8.598, 8.628], [0.832, 0.65, 12.468], [9.769, 3.217, 9.778], [9.764, 0.559, 11.964], [7.35, 9.23, 15.592], [3.147, 6.063, 6.869], [1.497, 7.444, 11.499], [7.966, 6.501, 6.125], [5.561, 7.881, 9.952], [7.614, 9.441, 12.521], [10.135, 1.492, 17.67], [3.481, 0.656, 8.288], [4.957, 7.089, 15.346], [1.668, 5.991, 7.559], [7.024, 0.117, 11.578], [1.436, 3.488, 6.26], [1.882, 9.086, 13.712], [8.977, 3.051, 13.632], [7.749, 8.847, 8.819], [10.113, 3.128, 14.783], [2.502, 5.102, 10.91], [2.474, 8.836, 16.277], [9.06, 3.06, 6.605], [9.16, 4.525, 7.25], [2.323, 1.757, 8.476], [9.3, 4.398, 10.783], [6.302, 4.415, 10.95], [1.383, 6.202, 10.52], [2.502, 4.258, 5.247], [5.231, 5.897, 5.469], [9.193, 8.227, 9.074], [7.766, 4.814, 10.341], [0.892, 1.212, 8.998], [1.892, 6.64, 9.039], [6.0, 1.371, 11.643], [9.124, 6.856, 16.234], [6.396, 6.218, 6.613], [1.469, 0.18, 13.912], [6.425, 4.864, 7.55], [9.197, 1.808, 7.639], [7.119, 9.551, 14.046], [5.918, 7.503, 7.468], [6.14, 3.351, 6.973], [2.119, 2.193, 6.924], [5.834, 2.175, 8.042], [2.826, 2.914, 9.464], [3.899, 4.96, 5.896], [5.248, 1.122, 13.023], [10.445, 3.09, 5.665], [4.702, 3.563, 6.224], [10.421, 8.914, 9.624], [3.504, 3.167, 12.066], [10.374, 5.595, 10.575], [9.523, 6.992, 17.844], [4.533, 8.005, 12.343], [3.45, 3.834, 10.627], [4.944, 4.233, 10.06], [9.361, 0.84, 10.401], [7.493, 2.953, 6.09], [5.865, 5.763, 11.809], [7.181, 7.991, 11.96], [9.221, 9.582, 12.383], [9.285, 4.068, 12.381], [9.209, 6.753, 8.457], [0.376, 6.528, 6.638], [5.028, 0.92, 8.707], [5.102, 1.161, 10.299], [9.854, 1.72, 9.121], [5.696, 10.062, 8.207], [9.309, 6.097, 7.008], [1.32, 4.409, 7.62], [5.746, 7.381, 11.504], [7.325, 10.147, 21.936], [5.833, 9.564, 16.296], [2.072, 2.411, 23.701], [5.576, 3.783, 22.226], [5.649, 4.773, 16.447], [9.202, 6.268, 20.113], [3.827, 6.366, 23.329], [2.133, 8.795, 20.001], [2.075, 3.781, 22.228], [5.694, 9.999, 18.422], [9.075, 9.033, 22.228], [5.572, 8.476, 20.082], [5.578, 5.221, 23.752], [7.302, 2.194, 19.607], [0.193, 7.615, 19.559], [7.324, 7.621, 21.744], [0.327, 6.368, 23.329], [0.322, 7.62, 21.744], [9.075, 7.662, 23.702], [6.937, 5.874, 18.815], [2.23, 9.863, 18.174], [5.577, 10.471, 23.751], [2.262, 4.599, 18.201], [5.384, 0.863, 19.897], [3.851, 0.697, 17.571], [7.362, 8.878, 18.296], [2.072, 7.661, 23.704], [2.602, 6.582, 14.103], [2.074, 9.032, 22.23], [7.327, 6.368, 23.328], [3.82, 7.62, 21.745], [4.016, 8.64, 18.142], [0.326, 1.118, 23.326], [0.325, 10.145, 21.938], [0.219, 2.33, 19.492], [4.152, 5.625, 18.936], [1.955, 1.015, 19.375], [4.073, 3.256, 14.983], [0.322, 2.369, 21.742], [2.682, 5.574, 16.548], [8.946, 3.541, 20.073], [8.882, 4.98, 18.539], [7.508, 7.519, 19.719], [9.075, 10.471, 23.752], [3.819, 2.369, 21.743], [3.99, 5.408, 15.183], [0.327, 4.897, 21.939], [2.076, 10.47, 23.752], [2.162, 3.474, 20.05], [5.573, 2.412, 23.697], [1.799, 6.398, 19.209], [3.684, 7.345, 19.69], [2.078, 5.22, 23.753], [3.826, 1.118, 23.327], [9.073, 2.412, 23.698], [3.826, 4.896, 21.938], [5.573, 7.662, 23.7], [9.076, 3.783, 22.226], [8.509, 10.11, 16.251], [7.326, 1.119, 23.325], [3.825, 10.145, 21.938], [9.09, 1.069, 19.851], [7.442, 3.508, 17.916], [5.575, 9.033, 22.228], [3.774, 2.071, 19.624], [7.321, 2.372, 21.741], [5.61, 3.478, 20.008], [8.999, 10.29, 18.183], [9.077, 5.221, 23.752], [9.109, 8.88, 20.097], [7.326, 4.898, 21.936], [2.767, 1.064, 14.385], [1.792, 2.793, 16.81], [3.897, 2.174, 13.469], [7.554, 3.375, 14.387], [8.684, 5.27, 16.393], [0.246, 4.148, 18.393], [8.946, 1.591, 12.929], [3.453, 2.183, 16.381], [7.277, 4.099, 15.987], [7.159, 0.871, 18.125], [2.801, 7.759, 12.636], [7.802, 7.66, 15.786], [10.386, 7.161, 15.333], [6.557, 2.93, 11.61], [1.517, 7.782, 15.062], [0.344, 9.241, 18.164], [0.518, 0.34, 15.202], [0.299, 1.991, 15.991], [3.985, 3.267, 17.987], [4.299, 8.5, 16.136], [5.597, 4.588, 18.342]]}, "structure_after_r2SCAN": {"cell_angstrom": [10.5, 10.5, 29.0], "elements": "Si O O Si Si O O O O Si O O O Si O Si O Si O O O O Si O Si Si Si Si O O Si O O O Si Si Si Si O O O O Si O O O Si O O O O O O O O Si O O O O O O O O O Si O Si O Si O Si O O O Hf O O Hf O Hf Hf Hf O O Hf Hf O Hf O O O Hf O Hf O O O O O Hf Hf O O Hf O Hf O O O O O O Hf Hf O O Hf O O O O O Hf O Hf O O O Hf O Hf O O O Hf Hf O O Hf O O O O O Ga O O O O Ga Ga O Ga O O O Ga O O Ga O Ga Ga", "tags": "01111010111010101101110001110011001101001000010100111111110111100010000121221121212121122221121111212221221111211112212212112222221221121211212111111111111111111111", "positions_angstrom": [[6.169, 8.598, 8.628], [0.807, 0.7, 12.464], [9.772, 3.219, 9.77], [9.743, 0.578, 11.956], [7.271, 9.264, 15.509], [3.147, 6.063, 6.869], [1.466, 7.47, 11.473], [7.966, 6.501, 6.125], [5.553, 7.874, 9.944], [7.606, 9.436, 12.463], [10.069, 1.515, 17.584], [3.481, 0.656, 8.288], [4.894, 7.125, 15.267], [1.668, 5.991, 7.559], [7.012, 0.103, 11.512], [1.436, 3.488, 6.26], [1.896, 9.126, 13.646], [8.932, 3.07, 13.587], [7.749, 8.847, 8.819], [10.075, 3.16, 14.733], [2.51, 5.132, 10.918], [2.393, 8.824, 16.202], [9.06, 3.06, 6.605], [9.16, 4.525, 7.25], [2.323, 1.757, 8.476], [9.289, 4.408, 10.749], [6.303, 4.417, 10.907], [1.373, 6.211, 10.509], [2.502, 4.258, 5.247], [5.231, 5.897, 5.469], [9.202, 8.242, 9.037], [7.76, 4.82, 10.293], [0.892, 1.212, 8.998], [1.892, 6.64, 9.039], [6.005, 1.372, 11.611], [9.048, 6.895, 16.135], [6.396, 6.218, 6.613], [1.473, 0.209, 13.879], [6.425, 4.864, 7.55], [9.197, 1.808, 7.639], [7.048, 9.565, 13.964], [5.918, 7.503, 7.468], [6.14, 3.351, 6.973], [2.119, 2.193, 6.924], [5.834, 2.175, 8.042], [2.816, 2.924, 9.464], [3.899, 4.96, 5.896], [5.282, 1.146, 13.016], [10.445, 3.09, 5.665], [4.702, 3.563, 6.224], [10.433, 8.949, 9.545], [3.541, 3.217, 12.052], [10.373, 5.596, 10.571], [9.434, 7.038, 17.748], [4.549, 7.987, 12.334], [3.454, 3.864, 10.601], [4.943, 4.257, 10.02], [9.35, 0.844, 10.398], [7.493, 2.953, 6.09], [5.878, 5.75, 11.797], [7.202, 7.973, 11.922], [9.214, 9.598, 12.385], [9.245, 4.083, 12.347], [9.209, 6.753, 8.457], [0.376, 6.528, 6.638], [5.028, 0.92, 8.707], [5.07, 1.16, 10.3], [9.854, 1.72, 9.121], [5.696, 10.062, 8.207], [9.309, 6.097, 7.008], [1.32, 4.409, 7.62], [5.76, 7.365, 11.483], [7.238, 10.184, 21.833], [5.754, 9.601, 16.209], [1.984, 2.448, 23.599], [5.488, 3.82, 22.123], [5.589, 4.84, 16.371], [9.125, 6.322, 20.005], [3.74, 6.403, 23.226], [2.041, 8.845, 19.902], [1.988, 3.818, 22.126], [5.608, 10.055, 18.325], [8.987, 9.07, 22.126], [5.483, 8.522, 19.986], [5.49, 5.258, 23.65], [7.222, 2.244, 19.506], [0.111, 7.662, 19.45], [7.236, 7.658, 21.642], [0.24, 6.405, 23.226], [0.235, 7.657, 21.642], [8.987, 7.699, 23.599], [6.856, 5.902, 18.752], [2.129, 9.905, 18.057], [5.489, 10.508, 23.649], [2.187, 4.647, 18.094], [5.297, 0.914, 19.806], [3.774, 0.735, 17.481], [7.274, 8.926, 18.202], [1.985, 7.698, 23.601], [2.541, 6.598, 14.013], [1.987, 9.069, 22.127], [7.239, 6.404, 23.225], [3.732, 7.657, 21.643], [3.928, 8.691, 18.051], [0.238, 1.155, 23.224], [0.238, 10.182, 21.836], [0.146, 2.37, 19.385], [4.066, 5.679, 18.857], [1.872, 1.051, 19.288], [4.045, 3.294, 14.93], [0.234, 2.406, 21.64], [2.629, 5.584, 16.437], [8.858, 3.594, 19.98], [8.807, 5.024, 18.44], [7.42, 7.561, 19.616], [8.988, 10.508, 23.649], [3.731, 2.406, 21.64], [3.939, 5.444, 15.071], [0.239, 4.934, 21.836], [1.988, 10.507, 23.65], [2.089, 3.519, 19.953], [5.485, 2.449, 23.595], [1.715, 6.461, 19.077], [3.593, 7.402, 19.583], [1.99, 5.256, 23.651], [3.738, 1.155, 23.224], [8.985, 2.449, 23.595], [3.738, 4.933, 21.836], [5.485, 7.699, 23.597], [8.988, 3.82, 22.124], [8.426, 10.156, 16.164], [7.238, 1.156, 23.222], [3.737, 10.182, 21.836], [9.006, 1.12, 19.758], [7.369, 3.545, 17.818], [5.487, 9.07, 22.125], [3.684, 2.114, 19.525], [7.233, 2.409, 21.639], [5.53, 3.532, 19.924], [8.911, 10.324, 18.096], [8.989, 5.258, 23.649], [9.022, 8.928, 19.995], [7.239, 4.935, 21.834], [2.77, 1.099, 14.349], [1.734, 2.815, 16.767], [3.921, 2.196, 13.426], [7.505, 3.384, 14.334], [8.616, 5.309, 16.296], [0.168, 4.192, 18.309], [8.905, 1.598, 12.914], [3.394, 2.216, 16.294], [7.2, 4.128, 15.914], [7.076, 0.918, 18.035], [2.805, 7.785, 12.556], [7.719, 7.699, 15.717], [10.308, 7.214, 15.232], [6.566, 2.926, 11.553], [1.451, 7.797, 14.953], [0.253, 9.278, 18.061], [0.54, 0.348, 15.188], [0.254, 2.015, 15.922], [3.927, 3.316, 17.906], [4.222, 8.534, 16.044], [5.509, 4.641, 18.258]]}, "run_times": ["melt and quench of 2 cells with the learned potential PET-MAD, 64 runs (164 atoms): 2,658 to 6,344 s each on 4 vCPUs (AMD EPYC, Intel Xeon).", "r²SCAN relaxation, 128 runs (164 atoms): 89 to 1,094 s each on 16 vCPUs (AMD EPYC, Intel Xeon).", "HSE06 single point, 4 runs (164 atoms): 358 to 728 s each on 16 vCPUs (AMD EPYC, Intel Xeon)."]}